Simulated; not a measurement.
{"fragment": "AlH2I", "formula": "AlH2I", "face": "Ni₂Al₃(10-11)", "about": "Part of a network of reactions for the thermal atomic layer deposition of Ni2Al3 on itself. The slab was cut from the crystal at rev-vdW-DF2's lattice (a = 4.023, c = 4.895 Å), and is 8.5 Å thick, with its lowest 56% of atoms held and Al outermost. In rev-vdW-DF2 it had the lowest surface energy of 27 endings of 9 low-index faces that aren't polar, each in its smallest cell, at chemical potentials midway between those of the film's equilibria with its two neighbouring solids. In rev-vdW-DF2's tests of this slab with Cl, CO and an adatom, a finer k-mesh than the energies' moved an energy of adsorption by up to 0.01 eV (0.9%), a wider cell (where the site was the same) by 0.01 eV (0.9%), and more held layers by 0.04 eV (2.9%), where the percentages are of those energies' mean size.", "method": "Plane-wave PAW DFT. rev-vdW-DF2 made the structures and vibrations, from starts that learned potentials proposed, and r²SCAN+rVV10, optB88-vdW and RPBE are single points on those structures. optB88-vdW is close kin to rev-vdW-DF2, so their agreement shows little, and RPBE has no dispersion, so it binds large fragments too weakly. A star marks what is adsorbed. Each fragment is alone in its cell on a clean face, where a film that grows is crowded and rough. Energies are electronic, with no zero-point energy unless they say so. The slab is Al60Ni30, with its lowest 50 atoms held, in a cell of 1.21 nm² by 25 Å, with a dipole correction. Its k-mesh is 2×2 shifted for structures and 3×3 for energies, which are extrapolated from a Gaussian smearing of 0.2 eV. Each energy had a search for lower electronic states. rev-vdW-DF2's also tested for a magnet, and the other methods have spin only where it found one. Free molecules and solids were relaxed in rev-vdW-DF2 too, in cells and meshes of their own, and each method has one cutoff for them and the slab. Atoms count as bonded within 1.22 times the sum of their covalent radii plus 0.1 Å, and hollows of different stacking aren't told apart. Wavenumbers are with the slab held still, so by the reduced mass the stretch of a bond to one of its atoms is too low, by up to about half where that atom is much the lighter.", "search": "The learned potential PET-MAD relaxed 40 starts, which were made by docking it at random sites. It then tried 16 changes to the lowest. Another learned potential relaxed 96 more starts. DFT relaxed 5 of the proposed structures.", "known_errors": ["Against 9 binding energies of H, O and small molecules on Ru, Rh and Ir, derived from measurements, the mean absolute error was 0.33 eV (29% of the mean size) in rev-vdW-DF2, 0.49 (43%) in r²SCAN+rVV10, 0.33 (29%) in optB88-vdW and 0.29 (25%) in RPBE. In rev-vdW-DF2, all of them were too strong. RPBE's error is mostly that of NH₃ and two alkanes, which it binds too weakly or not at all. In rev-vdW-DF2, 7 differences between them of over 0.2 eV (0.61 on average) were 25% off, and 100% had the right sign. So rev-vdW-DF2 missed our pass mark (0.2 eV and 25%, with differences under 50% off and 85% right in sign). Trends between faces are barely tested. No measured case had a halogen, a precursor or a large ligand, or was on Mo or a compound.", "In all 26 whole reactions that were checked against tabulated enthalpies (of metal halides, carbonyls and RuO₄), all four methods put the way from the gaseous precursor to the film too far uphill, by a mean 1.6 to 1.9 eV a molecule (47% to 57% of the mean size). Their spread doesn't show this error, and how it's shared among the steps is unknown.", "A random 75 early fragments were searched again, about three times as hard and from another seed. In rev-vdW-DF2 that found a state over 0.1 eV lower (3% of a mean formation energy) in 6 of them, by at most 0.8 eV. The larger ones among them had had about 50 to 65 starts on PET-MAD, where later ones have 112."], "first_starts_that_became_something_else_on_PET-MAD": {"AlH2* + I*": 8, "AlHI* + H*": 6}, "adsorption_energy_eV": {"reaction": "AlH2I(g) → AlH2I*", "rev-vdW-DF2": -2.51, "r²SCAN+rVV10": -2.67, "optB88-vdW": -2.55, "RPBE": -1.93, "range": "0.74 eV, 31% of their mean size (0.16 eV without RPBE)", "signs": "agree"}, "formation_energy_eV": {"reaction": "Al(solid) + HI(g) + 0.5 H2(g) → AlH2I*", "rev-vdW-DF2": -2.57, "r²SCAN+rVV10": -2.65, "optB88-vdW": -2.8, "RPBE": -2.05, "range": "0.75 eV, 30% of their mean size (0.23 eV without RPBE)", "signs": "agree"}, "desorption": {"about": "Whole, by detailed balance with an ideal gas, assuming that every collision sticks with no barrier, on 15 sites a nm². It may react sooner. The adsorbate's atoms vibrate harmonically on a rigid slab, with imaginary modes and those under 50 cm⁻¹ raised to that, which understates the entropy of what is loosely bound.", "°C": [200, 300, 400], "rev-vdW-DF2_zero_point_change_on_adsorbing_eV": 0.04, "free_energy_of_adsorption_at_10_Pa_eV": {"rev-vdW-DF2": [-1.22, -0.96, -0.7], "r²SCAN+rVV10": [-1.37, -1.11, -0.86], "optB88-vdW": [-1.26, -1.0, -0.74], "RPBE": [-0.64, -0.38, -0.12]}, "log10_rate_constant_per_s": {"rev-vdW-DF2": [-9.2, -4.7, -1.5], "r²SCAN+rVV10": [-10.8, -6.0, -2.7], "optB88-vdW": [-9.6, -5.0, -1.8], "RPBE": [-3.0, 0.4, 2.8], "range": [7.8, 6.4, 5.5], "range_without_RPBE": [1.6, 1.3, 1.2]}}, "in_rev-vdW-DF2": {"bonded": "Al to 2 Al; H to 1 Al; I to 1 Al", "bonds_to_the_slab_Å": {"Al1–Al(s)": [2.54, 3.0], "H3–Al(s)": [1.75], "I4–Al(s)": [2.8]}, "own_bonds_Å": {"Al1–H2": 1.59, "Al1–H3": 1.79, "Al1–I4": 2.74}, "bader_charge_e": -1.16, "bader_charges_e": {"Al1": 1.11, "H2": -0.7, "H3": -0.83, "I4": -0.75}, "work_function_eV": {"clean": 3.87, "with_it": 4.31}, "largest_move_of_a_slab_atom_Å": 0.34, "wavenumbers_cm-1": "31 48 83 142 200 254 439 453 547 1044 1388 1841", "poses_and_their_eV_above_it_on_the_structures_mesh": [["Al to 2 Al; H to 1 Al; I to 1 Al", 0.0], ["Al to 2 Al; H to 1 Al; I to 1 Al", 0.11], ["Al to 4 Al and 1 Ni; H to 1 Al (×2); I to 1 Al", 0.27], ["Al to 4 Al; H to 1 Al (×2)", 0.3]], "structure_Å": "Al1 0.00 0.00 2.42; H2 -0.23 0.69 3.84; H3 -1.65 -0.44 1.90; I4 1.23 -2.40 2.91; Al(s) -1.92 -0.56 0.18; Al(s) 0.91 0.37 0.08; Al(s) 1.40 -2.65 0.14"}, "run_times": ["a search for a fragment's poses with the learned potential PET-MAD (94 atoms): 162 s on 16 vCPUs (AMD EPYC).", "relaxations with a learned potential, and not DFT (94 atoms): 8 s on one shared H100.", "rev-vdW-DF2 relaxation of a slab, 6 runs (90 to 94 atoms): 31 to 265 s each on 16 vCPUs (AMD EPYC, Intel Xeon).", "rev-vdW-DF2 single point on a slab, with a search for lower electronic states, 3 runs (90 to 94 atoms): 43 to 662 s each on 16 vCPUs (Intel Xeon).", "r²SCAN+rVV10 single point on a slab, with a search for lower electronic states, 2 runs (90 to 94 atoms): 135 to 311 s each on 16 vCPUs (AMD EPYC, Intel Xeon).", "optB88-vdW single point on a slab, with a search for lower electronic states, 2 runs (90 to 94 atoms): 32 to 67 s each on 16 vCPUs (AMD EPYC).", "RPBE single point on a slab, with a search for lower electronic states, 2 runs (90 to 94 atoms): 42 to 76 s each on 16 vCPUs (AMD EPYC, Intel Xeon).", "rev-vdW-DF2 force constants of an adsorbate by finite differences in the DFT code (94 atoms): 574 s on 16 vCPUs (Intel Xeon)."]}